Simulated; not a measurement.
{"what": "The least recoil energy that knocks Al off a surface, as in sputtering and in the ion step of plasma atomic layer etching", "surface": "bare Al(100), then modified (added F: 1 in the cell, or 0.8 per nm²)", "kick": "It's given to the Al atom, along the outward normal.", "series": "Other records change the material, its ending, the modifier, its coverage, the kicked atoms or the angle.", "method": "Born–Oppenheimer molecular dynamics in plane-wave PAW DFT, with r²SCAN in VASP, a cutoff of 400 eV and no dipole correction. It has a shifted 2×2 mesh, Gaussian smearing of 0.2 eV, whose free energy it follows, and the PAW files Al and F.", "search": "The kicked atoms are given one common velocity, and the rest start still, at 0 K. Velocity Verlet moves them on VASP's forces, with no thermostat and a time step that keeps each move under about 0.1 Å. As bonds stretch, the electrons are solved again from spin-polarised starts, and a lower state is taken. A trial near the threshold then goes back to about where that state became the lower. The energy that it still gains is added to the outward motion of the kicked atoms and their ligands. A trial ends once the leading atom has turned back, or has come clear, with whatever it carries, by 2.5 Å more than the covalent radii's sum and at least 4 Å, or by 0.8 Å less once it's over the whole slab and pulled by under 0.2 eV/Å. One that does neither in 1.6 ps or 700 steps, or that nears the slab's next image, counts as not leaving. One that is clear counts as leaving if it has energy to spare. That is its kinetic energy along the normal, less the binding that remains and the numerical drift of the total energy, of which a hot molecule, or one with atoms that weren't kicked, is charged only its rise's share. The binding comes from the slab and the fragment calculated apart, each neutral and as it stands. Kicks are tried until one that takes it off and one that doesn't lie within 6%. That assumes that a stronger kick never does less, which can fail where the atom runs into others or can take them with it. Where that seemed likely, a weaker kick was tried too.", "limits": "This is one site and one direction, and counts only the first flight. What leaves is taken to be neutral, and the electrons stay in their lowest state that was found. Their total spin is free to change, which a real flight may be too quick for, and would then cost more. There are no vibrations, which would spread the threshold, and no spin–orbit coupling, which would lower it for a heavy open-shell atom. It isn't the ion energy at which sputtering begins, since an ion passes on only part of its energy, and that has to be turned outwards.", "check_against_measurements": "Three thresholds in r²SCAN were checked against electron-beam damage. A threshold's largest part is the energy to free an atom, which was checked by 24 elements' cohesive energies, without zero-point or spin–orbit terms. In r²SCAN those are a mean of 0.36 eV (6%) off, and the differences between elements 0.51 eV (25%), of which 94% have the right sign. The three thresholds meet the marks that were set beforehand, but those differences miss theirs, of 20%, so a comparison between elemental solids is rough. Al's own cohesive energy is 3.61 eV, 6.5% over the measured one (Kittel, 2005). Its bonds to other elements weren't checked.", "slab": "Al₈₀F, over 127 Å². The slab was cut from the bulk crystal, with 5 atomic layers. The lowest 2 are held at the bulk's places. The modified layer is the lowest, in r²SCAN+rVV10 in our DFT code, of those that learned potentials proposed after 5,553 trial structures. A plasma leaves a layer that is less ordered, and often thicker. Its lattice is r²SCAN+rVV10's, from our DFT code. Its free atoms were relaxed in r²SCAN in VASP, to a largest force of 0.03 eV/Å.", "threshold_in_r²SCAN": {"eV": 4.89, "between_eV": [4.736, 4.996], "found": "where the spare energy vanishes, by interpolation", "the_Al_leaves_just_above_it_as": "Al", "ratio_to_the_frozen_removal_energy": 1.09}, "the_kicked_atoms": {"about": "In r²SCAN, before the kick. Bonds are judged by distance, up to 1.25 times the covalent radii's sum, but none is counted between a compound's cations, and only one for an H on a non-metal. Bader's charges scatter by about 0.1 e between like atoms.", "kicked_mass_Da": 27.0, "depth_of_the_Al_under_the_highest_atom_Å": 1.16, "bonds_to_the_rest_Å": {"Al–Al": [2.75, 2.86, 2.86, 2.86, 2.86, 2.87, 2.87, 2.92], "Al–F": [1.87]}, "in_the_way": "Going straight, a kicked Al would pass 1.46 Å from F 80. They're 1.87 Å apart at rest, and their covalent radii sum to 1.78. So it probably has to squeeze past, and the threshold may not be a measure of its bonds alone.", "Bader_charges_e": {"the_kicked_Al": 0.55, "mean_of_the_atoms_that_hold_it": {"Al": 0.06, "F": -0.98}}}, "frozen_removal_energy": {"about": "The energy to take the kicked atoms far away with every atom frozen, theirs and the slab's, as single points on the r²SCAN structure. The slab and the free atoms are each neutral, and each the lowest that a few starting spins led to. The other methods start from r²SCAN's electronic states, and only rVV10 has long-range dispersion. Nothing relaxes, so it's more than a desorption energy.", "eV": {"r²SCAN": 4.48, "r²SCAN+rVV10": 4.66, "PBEsol": 4.67, "RPBE": 3.75}, "the_methods": "agree that it costs energy", "spread_eV": 0.92, "spread_%_of_r²SCAN's": 20.6, "moments_in_r²SCAN_μB": {"free Al": 1, "the slab that is left": 0.0}}, "trials_in_r²SCAN": [{"kick_eV": 4.736, "outcome": "Al comes clear, but would fall back", "after_fs": 174, "steps_calculated": 72, "highest_rise_Å": 5.0, "kinetic_energy_along_the_normal_eV": 0.19, "binding_that_remains_eV": 0.34, "spare_eV": -0.17, "gained_by_changes_of_spin_state_eV": 0.04, "drift_of_the_total_energy_%_of_the_kick": 0.3}, {"kick_eV": 4.996, "outcome": "Al leaves", "after_fs": 145, "steps_calculated": 67, "highest_rise_Å": 4.94, "kinetic_energy_along_the_normal_eV": 0.47, "binding_that_remains_eV": 0.34, "spare_eV": 0.11, "gained_by_changes_of_spin_state_eV": 0.04, "drift_of_the_total_energy_%_of_the_kick": 0.4}, {"kick_eV": 5.347, "outcome": "Al leaves", "after_fs": 127, "steps_calculated": 64, "highest_rise_Å": 4.89, "kinetic_energy_along_the_normal_eV": 0.82, "binding_that_remains_eV": 0.36, "spare_eV": 0.45, "gained_by_changes_of_spin_state_eV": 0.03, "drift_of_the_total_energy_%_of_the_kick": 0.2}, {"kick_eV": 6.576, "outcome": "Al leaves", "after_fs": 95, "steps_calculated": 61, "highest_rise_Å": 4.74, "kinetic_energy_along_the_normal_eV": 1.99, "binding_that_remains_eV": 0.38, "spare_eV": 1.6, "gained_by_changes_of_spin_state_eV": 0.04, "drift_of_the_total_energy_%_of_the_kick": 0.2}], "the_slowest_flight_that_left": {"about": "In r²SCAN, after the kick of 4.996 eV. The rise, the kinetic energy and the pull are along the normal, for the centre of mass of the kicked atoms with any ligands that hung on them, less any that have broken away. Their moment is that within the PAW spheres, which hold only part of it.", "columns": ["fs", "rise_Å", "kinetic_energy_eV", "the_cell's_potential_energy_eV", "pull_back_eV_per_Å", "moment_μB"], "rows": [[9.0, 0.52, 4.3, 0.6, 2.34, 0.0], [19.08, 1.05, 3.37, 0.75, 1.01, 0.0], [29.83, 1.56, 2.95, 1.24, 0.77, 0.0], [41.45, 2.07, 2.55, 1.81, 0.83, 0.0], [51.93, 2.5, 2.16, 2.16, 0.95, 0.0], [65.77, 3.01, 1.66, 2.77, 0.97, 0.0], [81.45, 3.51, 1.19, 3.31, 0.88, 0.0], [102.83, 4.07, 0.75, 3.76, 0.68, 0.0], [125.72, 4.56, 0.57, 4.01, 0.33, 0.1]], "hardest_pull_eV_per_Å": 2.34, "at_a_rise_of_Å": 0.52, "as_Al_comes_clear": {"angle_from_the_normal_deg": 37, "kinetic_energy_of_its_sideways_motion_eV": 0.27, "kinetic_energy_of_the_slab_eV": 0.23, "largest_move_of_an_atom_of_the_slab_Å": 1.9}}, "least_energy_of_a_particle_that_could_give_the_kick": {"about": "By the kinematics of one elastic head-on collision, from the r²SCAN threshold. They hold only for one direct hit from behind the atom, as by an electron that has crossed a thin foil, and aren't thresholds for a plasma's ions.", "an_ion_eV": {"He": 10.9, "Ne": 5.0, "Ar": 5.08, "Kr": 6.64, "Xe": 8.65}, "an_electron_keV": 57.0}, "tests_of_the_method": {"The frozen removal energy in r²SCAN on a Γ-centred 3×3 mesh": {"eV": 4.39, "difference_eV": -0.09, "difference_%": -2.0}}, "structure": {"about": "In Å, with atoms counted from 0.", "cell": [[11.281, 0.0, 0.0], [0.0, 11.281, 0.0], [0.0, 0.0, 23.3]], "symbols": ["Al", "Al", "Al", "Al", "Al", "Al", "Al", "Al", "Al", "Al", "Al", "Al", "Al", "Al", "Al", "Al", "Al", "Al", "Al", "Al", "Al", "Al", "Al", "Al", "Al", "Al", "Al", "Al", "Al", "Al", "Al", "Al", "Al", "Al", "Al", "Al", "Al", "Al", "Al", "Al", "Al", "Al", "Al", "Al", "Al", "Al", "Al", "Al", "Al", "Al", "Al", "Al", "Al", "Al", "Al", "Al", "Al", "Al", "Al", "Al", "Al", "Al", "Al", "Al", "Al", "Al", "Al", "Al", "Al", "Al", "Al", "Al", "Al", "Al", "Al", "Al", "Al", "Al", "Al", "Al", "F"], "positions": [[1.41, 1.41, 2.0], [1.41, 4.23, 2.0], [1.41, 7.051, 2.0], [1.41, 9.871, 2.0], [4.23, 1.41, 2.0], [4.23, 4.23, 2.0], [4.23, 7.051, 2.0], [4.23, 9.871, 2.0], [7.051, 1.41, 2.0], [7.051, 4.23, 2.0], [7.051, 7.051, 2.0], [7.051, 9.871, 2.0], [9.871, 1.41, 2.0], [9.871, 4.23, 2.0], [9.871, 7.051, 2.0], [9.871, 9.871, 2.0], [2.82, 2.82, 3.994], [2.82, 5.64, 3.994], [2.82, 8.461, 3.994], [2.82, 0.0, 3.994], [5.64, 2.82, 3.994], [5.64, 5.64, 3.994], [5.64, 8.461, 3.994], [5.64, 0.0, 3.994], [8.461, 2.82, 3.994], [8.461, 5.64, 3.994], [8.461, 8.461, 3.994], [8.461, 0.0, 3.994], [0.0, 2.82, 3.994], [0.0, 5.64, 3.994], [0.0, 8.461, 3.994], [0.0, 0.0, 3.994], [4.229, 4.232, 6.073], [4.226, 7.051, 6.086], [4.229, 9.87, 6.073], [4.231, 1.41, 6.07], [7.049, 4.23, 6.079], [7.052, 7.051, 6.065], [7.049, 9.871, 6.078], [7.066, 1.41, 6.071], [9.873, 4.23, 6.079], [9.87, 7.051, 6.065], [9.873, 9.871, 6.079], [9.856, 1.41, 6.071], [1.412, 4.232, 6.073], [1.415, 7.051, 6.086], [1.412, 9.87, 6.073], [1.409, 1.41, 6.07], [5.655, 5.64, 8.132], [5.656, 8.462, 8.132], [5.651, 0.007, 8.13], [5.651, 2.814, 8.13], [8.461, 5.64, 8.151], [8.461, 8.461, 8.151], [8.461, 0.004, 8.144], [8.461, 2.817, 8.143], [-0.015, 5.64, 8.132], [-0.015, 8.462, 8.132], [-0.01, 0.006, 8.13], [-0.01, 2.814, 8.131], [2.82, 5.652, 8.168], [2.82, 8.449, 8.168], [2.82, 0.0, 8.121], [2.82, 2.82, 8.121], [7.029, 7.051, 10.207], [7.06, 9.879, 10.172], [7.053, 1.41, 10.174], [7.06, 4.222, 10.172], [9.892, 7.051, 10.207], [9.861, 9.879, 10.172], [9.868, 1.41, 10.174], [9.861, 4.222, 10.172], [1.363, 7.051, 10.209], [1.397, 9.913, 10.134], [1.411, 1.411, 10.17], [1.397, 4.189, 10.135], [4.278, 7.051, 10.209], [4.243, 9.914, 10.134], [4.229, 1.411, 10.17], [4.243, 4.188, 10.134], [2.821, 7.051, 11.374]], "held_atoms": [0, 1, 2, 3, 4, 5, 6, 7, 8, 9, 10, 11, 12, 13, 14, 15, 16, 17, 18, 19, 20, 21, 22, 23, 24, 25, 26, 27, 28, 29, 30, 31], "kicked_atoms": [72], "direction_of_the_kick": [0, 0, 1], "moves_of_over_0.2_Å_by_the_end_of_the_trial_at_4.996_eV": {"Al 72": [-1.77, 0.0, 4.94], "Al 76": [0.09, 0.0, 0.18], "F 80": [1.77, 0.0, 0.69]}}, "run_times": ["r²SCAN relaxation in VASP (81 atoms): 884 s on 32 vCPUs (Intel Xeon).", "single point in VASP (r²SCAN), 8 runs (80 to 81 atoms): 119 to 805 s each on 32 vCPUs (AMD EPYC, Intel Xeon).", "single points of a free atom or molecule in VASP, in several spin states (r²SCAN) (1 atoms): 30 s on 16 vCPUs (AMD EPYC).", "a leg of a r²SCAN trajectory in VASP, 6 runs (81 atoms): 1,888 to 6,513 s each on 32 vCPUs (AMD EPYC, Intel Xeon).", "single points in VASP (r²SCAN, r²SCAN+rVV10, PBEsol, RPBE), 2 runs (80 to 81 atoms): 259 to 310 s each on 32 vCPUs (AMD EPYC, Intel Xeon).", "single points of a free atom or molecule in VASP, in several spin states (r²SCAN, r²SCAN+rVV10, PBEsol, RPBE) (1 atoms): 40 s on 16 vCPUs (AMD EPYC).", "r²SCAN single point in VASP, with Bader's charges by critic2 (81 atoms): 209 s on 32 vCPUs (AMD EPYC)."]}